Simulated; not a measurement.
{"material": "amorphous Ta₀.₉Si₀.₁O₂.₄₅ on monolayer MoTe₂", "family": "amorphous insulators on monolayer channels", "design": {"channel": "MoTe2", "host": "Ta", "guest": "Si", "share": 0.1, "nitrogen": 0}, "what": "one cell of amorphous Ta₀.₉Si₀.₁O₂.₄₅", "formula": "Ta26O71Si3", "method": "Quenched from the melt with the learned potential PET-MAD, which also gave the vibrations, and relaxed with its cell in r²SCAN (our DFT code). The gap with vibrations is from one snapshot, so its difference from the gap at rest is noisy. A gap is at Γ. It passes over one filled level for every 20 anions, and up to as many empty ones that are spread over fewer than ten atoms. The optical permittivity is from r²SCAN in VASP.", "check_against_measurements": {"summary": "This method failed its check, against 20 barriers for holes by photoemission on MoS₂ and WS₂ of one or more layers. A change of insulator was 1.31 eV off (root mean square), where 0.5 was allowed and predicting no change gives 1.28. The values were 1.0 eV off, and the worst, one each of TiO₂ and ZnO, 2.5 eV. Three changes of channel on silica were 0.95 eV off, against 0.57. Six conduction edges by internal photoemission were from 0.4 eV too low to 1.4 eV too high. These figures are from before hydrogen was tethered to the anions in the melt. The channel's gap, which the barrier for electrons subtracts, is unchecked, as are the density, the permittivity and the bonds.", "properties": {}}, "caveats": ["By our own rule, a cell is partly crystallised if its cations' strongest Bragg peak is over half a perfect crystal's. Glassy ones have 0.15 to 0.4 of it, and some lie between.", "The hybrid's gaps of these glasses can miss those of real films by about 2 eV either way. Silica's is 9.9 eV against a measured 8.9 (Afanas'ev and Stesmans, 2000)."], "quench_ps": 13.8, "partly_crystallised": false, "density_g_cm3": 6.158, "optical_permittivity_zz": 3.654, "gap_ev": {"r2scan": 4.129, "hse06": 5.205, "dielectric_dependent_pbe0": 6.194, "dielectric_dependent_pbe0_with_vibrations": 5.875}, "cations": {"Si": {"anions_around": 4.0, "median_bond_angstrom": 1.63}, "Ta": {"anions_around": 5.462, "median_bond_angstrom": 1.947}}, "largest_force_left_ev_angstrom": 0.049, "structure_from_learned_potential": {"lattice_angstrom": [[11.634, 0.0, 0.0], [0.0, 11.634, 0.0], [0.0, 0.0, 11.634]], "sites_fractional": [["O", 0.1217, 0.3746, 0.6232], ["Ta", 0.1981, 0.7306, 0.7068], ["O", 0.8759, 0.5572, 0.7434], ["O", 0.535, 0.661, 0.983], ["Ta", 0.2236, 0.3574, 0.3119], ["O", 0.9454, 0.0405, 0.0862], ["O", 0.3419, 0.2822, 0.6667], ["Ta", 0.9934, 0.4362, 0.1608], ["O", 0.1745, 0.7056, 0.1696], ["O", 0.9385, 0.833, 0.919], ["Ta", 0.0102, 0.4994, 0.6569], ["O", 0.8965, 0.4396, 0.0122], ["O", 0.271, 0.3933, 0.4555], ["O", 0.4646, 0.0285, 0.5717], ["O", 0.4871, 0.21, 0.0499], ["Ta", 0.4106, 0.5761, 0.889], ["Ta", 0.0556, 0.1395, 0.4315], ["Ta", 0.8561, 0.9489, 0.9969], ["O", 0.3189, 0.6063, 0.0178], ["Ta", 0.5546, 0.0968, 0.45], ["O", 0.2489, 0.0753, 0.7058], ["O", 0.4586, 0.2217, 0.4816], ["O", 0.7755, 0.8971, 0.1227], ["Si", 0.7789, 0.5141, 0.9996], ["O", 0.3283, 0.2519, 0.2338], ["O", 0.9111, 0.0169, 0.7598], ["O", 0.816, 0.238, 0.6789], ["O", 0.0241, 0.4111, 0.8092], ["O", 0.6403, 0.7374, 0.2633], ["O", 0.9205, 0.2226, 0.4557], ["O", 0.0465, 0.0895, 0.5942], ["O", 0.4783, 0.5451, 0.1955], ["Ta", 0.4438, 0.1498, 0.1944], ["O", 0.5403, 0.5752, 0.7699], ["O", 0.7857, 0.6725, 0.4389], ["O", 0.4124, 0.0584, 0.3403], ["O", 0.0791, 0.1678, 0.8516], ["O", 0.6046, 0.6643, 0.5403], ["O", 0.7286, 0.3446, 0.3771], ["O", 0.273, 0.7647, 0.56], ["Ta", 0.5826, 0.3239, 0.9715], ["Ta", 0.0049, 0.2998, 0.9158], ["Si", 0.3296, 0.7541, 0.433], ["O", 0.0631, 0.6707, 0.7958], ["O", 0.0104, 0.0135, 0.3458], ["O", 0.0787, 0.4433, 0.2962], ["O", 0.033, 0.7156, 0.3481], ["O", 0.6925, 0.4397, 0.9225], ["Ta", 0.9241, 0.745, 0.4624], ["Ta", 0.5797, 0.6473, 0.1379], ["O", 0.3041, 0.6415, 0.3573], ["O", 0.9869, 0.6483, 0.5716], ["O", 0.2682, 0.4698, 0.2002], ["O", 0.6925, 0.1607, 0.4978], ["O", 0.1156, 0.2316, 0.3141], ["O", 0.8032, 0.104, 0.2592], ["O", 0.6179, 0.2318, 0.8417], ["Ta", 0.4398, 0.9, 0.2807], ["Ta", 0.7914, 0.3069, 0.5315], ["O", 0.8221, 0.8632, 0.3543], ["O", 0.9766, 0.6015, 0.1577], ["O", 0.8848, 0.3337, 0.2141], ["Si", 0.0421, 0.7161, 0.2074], ["O", 0.1299, 0.882, 0.7353], ["O", 0.2232, 0.1349, 0.4798], ["O", 0.3203, 0.7073, 0.8004], ["O", 0.4709, 0.7791, 0.4218], ["Ta", 0.2772, 0.4283, 0.6325], ["O", 0.3197, 0.4801, 0.7848], ["O", 0.818, 0.6386, 0.9503], ["O", 0.7124, 0.551, 0.1177], ["O", 0.6783, 0.305, 0.1076], ["O", 0.2957, 0.8664, 0.3517], ["O", 0.9867, 0.838, 0.1749], ["Ta", 0.0917, 0.0436, 0.7357], ["O", 0.0828, 0.3429, 0.0581], ["O", 0.432, 0.9935, 0.1414], ["Ta", 0.8872, 0.9578, 0.243], ["O", 0.698, 0.8833, 0.5418], ["Ta", 0.5676, 0.5338, 0.6199], ["O", 0.4295, 0.7603, 0.1811], ["O", 0.861, 0.232, 0.9075], ["O", 0.4647, 0.4286, 0.9528], ["O", 0.669, 0.4095, 0.5945], ["O", 0.7427, 0.034, 0.9231], ["Ta", 0.3149, 0.6229, 0.1869], ["Ta", 0.7536, 0.151, 0.8029], ["Ta", 0.3423, 0.1426, 0.5828], ["Ta", 0.7435, 0.2534, 0.2472], ["O", 0.6948, 0.0374, 0.7014], ["Ta", 0.9027, 0.6948, 0.8269], ["O", 0.7959, 0.7887, 0.7427], ["O", 0.9076, 0.4253, 0.5574], ["O", 0.4209, 0.5018, 0.5722], ["O", 0.5829, 0.1807, 0.2779], ["O", 0.5879, 0.9415, 0.3569], ["Ta", 0.6496, 0.7795, 0.4226], ["O", 0.1759, 0.5751, 0.6393], ["Ta", 0.806, 0.9242, 0.659], ["O", 0.9293, 0.8807, 0.5577]]}, "structure_after_r2scan": {"lattice_angstrom": [[11.672, 0.313, -0.054], [0.313, 11.6, -0.353], [-0.054, -0.353, 11.818]], "sites_fractional": [["O", 0.1187, 0.3802, 0.6142], ["Ta", 0.1934, 0.7334, 0.7011], ["O", 0.8647, 0.5629, 0.7359], ["O", 0.5166, 0.6624, 0.9846], ["Ta", 0.2298, 0.3494, 0.3063], ["O", 0.9599, 0.04, 0.0844], ["O", 0.3355, 0.2868, 0.6682], ["Ta", 0.9838, 0.4398, 0.1596], ["O", 0.1618, 0.6774, 0.1714], ["O", 0.9478, 0.82, 0.9316], ["Ta", 0.0033, 0.5091, 0.6493], ["O", 0.8902, 0.4457, 0.0084], ["O", 0.2723, 0.3916, 0.4498], ["O", 0.4781, 0.0371, 0.5775], ["O", 0.4944, 0.203, 0.0549], ["Ta", 0.3962, 0.5715, 0.8882], ["Ta", 0.0645, 0.1428, 0.435], ["Ta", 0.8661, 0.9507, 0.9996], ["O", 0.3096, 0.5959, 0.0195], ["Ta", 0.5563, 0.1016, 0.4523], ["O", 0.2576, 0.0723, 0.704], ["O", 0.4516, 0.2235, 0.4861], ["O", 0.7847, 0.9139, 0.123], ["Si", 0.7688, 0.5218, 0.0004], ["O", 0.3275, 0.2263, 0.2321], ["O", 0.9237, 0.0199, 0.7611], ["O", 0.8153, 0.2377, 0.681], ["O", 0.0198, 0.4225, 0.8027], ["O", 0.6025, 0.7688, 0.2622], ["O", 0.9196, 0.2158, 0.4607], ["O", 0.0534, 0.0913, 0.5944], ["O", 0.4839, 0.5434, 0.187], ["Ta", 0.4587, 0.134, 0.1906], ["O", 0.5286, 0.572, 0.7758], ["O", 0.7738, 0.6732, 0.3869], ["O", 0.4291, 0.0524, 0.3388], ["O", 0.084, 0.1808, 0.8439], ["O", 0.6158, 0.6543, 0.5508], ["O", 0.7249, 0.3495, 0.3867], ["O", 0.2714, 0.7676, 0.5617], ["Ta", 0.577, 0.3219, 0.9788], ["Ta", 0.0015, 0.3167, 0.9074], ["Si", 0.327, 0.7561, 0.4354], ["O", 0.0491, 0.6706, 0.769], ["O", 0.0314, 0.0201, 0.3376], ["O", 0.089, 0.4462, 0.2774], ["O", 0.0241, 0.7158, 0.3502], ["O", 0.6804, 0.438, 0.9368], ["Ta", 0.9048, 0.7494, 0.4531], ["Ta", 0.5645, 0.6569, 0.1343], ["O", 0.2964, 0.6452, 0.3547], ["O", 0.9577, 0.6355, 0.5492], ["O", 0.2903, 0.4536, 0.2055], ["O", 0.6944, 0.1634, 0.4966], ["O", 0.1141, 0.2401, 0.3274], ["O", 0.8154, 0.1186, 0.2557], ["O", 0.6216, 0.2268, 0.8486], ["Ta", 0.4547, 0.8868, 0.2897], ["Ta", 0.7901, 0.3029, 0.5379], ["O", 0.8484, 0.8838, 0.3542], ["O", 0.9564, 0.6046, 0.1631], ["O", 0.8769, 0.3469, 0.2159], ["Si", 0.0334, 0.7104, 0.2119], ["O", 0.1325, 0.887, 0.7418], ["O", 0.2302, 0.1286, 0.4823], ["O", 0.3066, 0.7064, 0.8033], ["O", 0.4686, 0.7589, 0.4308], ["Ta", 0.2724, 0.432, 0.6226], ["O", 0.3071, 0.4851, 0.778], ["O", 0.7999, 0.6391, 0.9419], ["O", 0.7104, 0.5725, 0.1192], ["O", 0.6667, 0.3171, 0.1196], ["O", 0.3086, 0.8731, 0.3632], ["O", 0.9942, 0.8365, 0.174], ["Ta", 0.1014, 0.0514, 0.7334], ["O", 0.0778, 0.3481, 0.0509], ["O", 0.4642, 0.9716, 0.1494], ["Ta", 0.9023, 0.968, 0.2429], ["O", 0.7412, 0.8392, 0.5398], ["Ta", 0.5609, 0.5323, 0.6266], ["O", 0.4068, 0.7532, 0.1825], ["O", 0.8649, 0.2386, 0.9007], ["O", 0.4549, 0.4208, 0.9432], ["O", 0.6595, 0.4022, 0.6054], ["O", 0.7581, 0.038, 0.9166], ["Ta", 0.3115, 0.6112, 0.1895], ["Ta", 0.7624, 0.1513, 0.8016], ["Ta", 0.3453, 0.1419, 0.5885], ["Ta", 0.7415, 0.2649, 0.251], ["O", 0.7119, 0.0371, 0.6858], ["Ta", 0.894, 0.6939, 0.8311], ["O", 0.7995, 0.8035, 0.7577], ["O", 0.8991, 0.4205, 0.5629], ["O", 0.416, 0.5052, 0.5733], ["O", 0.5891, 0.177, 0.2793], ["O", 0.5901, 0.9296, 0.3977], ["Ta", 0.6404, 0.7635, 0.435], ["O", 0.1702, 0.5804, 0.621], ["Ta", 0.8292, 0.9213, 0.6634], ["O", 0.9518, 0.8724, 0.5631]]}, "run_times": ["r²SCAN and HSE06 on the channel in our DFT code, 2 runs (3 to 12 atoms): 17 to 235 s each on 16 vCPUs (AMD EPYC, Intel Xeon).", "melt, quench and vibrations of the glass with PET-MAD, 6 runs (100 atoms): 1,555 to 1,980 s each on 4 vCPUs (AMD EPYC).", "r²SCAN relaxation of the glass in our DFT code, 6 runs (100 atoms): 198 to 371 s each on 16 vCPUs (AMD EPYC, Intel Xeon).", "levels of the glass in our DFT code, once with HSE06 and twice with dielectric-dependent PBE0, 6 runs (100 atoms): 230 to 503 s each on 16 vCPUs (AMD EPYC, Intel Xeon).", "melt and quench of the film with PET-MAD, 16 runs (150 atoms): 1,159 to 2,894 s each on 4 vCPUs (AMD EPYC, Intel Xeon).", "relaxation of the sheet on the film with PET-MAD and D3, 16 runs (186 atoms): 396 to 979 s each on 4 vCPUs (AMD EPYC, Intel Xeon).", "r²SCAN+rVV10 relaxation of the stack in our DFT code, 16 runs (186 atoms): 117 to 529 s each on 16 vCPUs (AMD EPYC, Intel Xeon)."]}